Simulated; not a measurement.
{"title": "HBr breaking the Si–Si back bond of (*Si)₃Si(CH₃), on Si(111), with one CH₃ on each top Si atom", "sort": "cleavage of a back bond", "process": "chemical etching, by neutral molecules or atoms in a vacuum, with no ions, light or solvent", "equation": "(*Si)₃Si(CH₃) + HBr(g) → (*Si)₂SiBr(CH₃) + *SiH", "notation": "A star marks an atom that is bound to the rest of the solid, a dot a dangling bond, and (g) one molecule or atom in the gas.", "surface": "Si(111), with one CH₃ on each top Si atom.", "molecules": ["HBr, hydrogen bromide"], "series": [{"series": "A molecule breaks one of a surface atom's bonds (the proton's relay: none; the surface: Si(111), with one CH₃ on each top Si atom; the site: 1; the bond: to *Si (a back bond); the atom's end groups: (CH₃); the atom's bonds to the solid: 3)", "what_changes": "the etchant", "here": "HBr"}], "method": {"slab": "The slab was cut from the bulk crystal, with 3 bilayers and an H-capped back. The lowest bilayer and its H are held. For this record DFT relaxed all but the 27 held atoms of the slab's 99 (Si₅₄C₉H₃₆), in a periodic cell of 11.53 by 11.53 Å at 120° (1.15 nm²) that is 27.5 Å high. The cell's sides and the held atoms' places were set beforehand, with our DFT code, another plane-wave PAW code.", "dft": "Plane-wave PAW DFT in VASP 6.6.1, with a cutoff of 500 eV, a 2×2 mesh of k-points shifted from Γ by 0.5 and 0.5 of a step, Gaussian smearing of 0.01 eV and a dipole correction. Each gas is one molecule in a box, at the same cutoff. The PAW datasets are VASP's Br_GW, C_GW_new, H_GW and Si, whose projectors are applied in real space on slabs. Structures were converged on r²SCAN+rVV10's own forces, to 0.03 eV/Å unless a doubt says otherwise, by our optimiser, in which a learned potential only chooses the next point. Each energy is then a single point from a fresh start, with its total moment held at a whole number. Where a closed shell on a slab had orbitals that polarise easily, or a narrow gap, a start with opposed moments was tried too, and a triplet if that won, if the gap was narrow or, in r²SCAN+rVV10, if one atom had filled and empty levels close together. A molecule with a small gap was tried at other total moments. Other methods began from r²SCAN+rVV10's moments, and on a slab kept an open shell's total. The lowest state is given, and that search can miss a lower one. The values in HSE06-D3(BJ), rev-vdW-DF2 and RPBE are such single points on r²SCAN+rVV10's structures, and not those methods' own minima or saddles. RPBE has no dispersion term, so can put a state that dispersion binds, as it does a large adsorbed molecule, far too high. Short launches in RPBE start each run, seed its spins, and print the charges of r²SCAN+rVV10's orbitals, which they then hold still. Their energies and forces, of which VASP can warn, aren't used. HSE06's exact exchange is on VASP's coarser grid (PRECFOCK = Fast), which by an estimate puts about 1% of such cases off by 0.02 to 0.05 eV, or over 10% of a small value.", "search": "Paths were searched with the potential PET-MAD (PET-MAD-S 1.6, learned from r²SCAN without spin), with D3(BJ) added. From 3 choices of reacting atoms it relaxed 240 poses with the bonds half made, tried to climb from 21 of them to saddles, and drove the bonds from 78 other starts, and found 0 paths. 2 of the lowest paths were then tried in DFT. A path, or another reaction altogether, may exist. Beside those counts, a second search from 30 new starts, with another learned potential, offered DFT two further paths.", "zero_point_terms": "They are harmonic, from the vibrations of 13 atoms at and around the reacting bonds, with all the others held. DFT's are from central differences of 0.03 Å, which soften the turning of an X–H, so that a free H₂'s or HF's reads up to about 200i cm⁻¹. "}, "known_errors": ["Where 17 saddles from the same search were set against experiments, mostly for small molecules on silicon and metals, r²SCAN+rVV10's energy from the gas was off by 0.38 eV on average (70% of their mean size), and too low in 16. Against seven measured activation energies of eliminations from silanes, halodisilanes and germanes in the gas, r²SCAN+rVV10 with zero-point terms was off by 0.18 eV on average (8%), and missed our mark on the changes between like reactions (0.28 eV off, or about 100% of their mean size). On those molecules ωB97M-V (7%) and CCSD(T) (5%) met our marks. The highest step of one atom's removal didn't predict the measured activation energies of eight whole etches of Si and SiO₂, and missed our mark. Three of those, all by halogens or their atoms, had a stage for which no path to a stable product was found, and the other five were off by 0.8 eV on average (about 80%). These checks, and any counts of repeated searches, are from calculations in our DFT code, another code. The quickest 26 of 28 steps that were searched afresh in both codes had the same sort of outcome, though in one a search found only a part of the path. Their r²SCAN+rVV10 barriers and other energies differed by a mean 0.018 eV (under 2%), and by at most 0.05 eV but for two reaction energies (0.13 and 0.28 eV), whose searches probably found different products. The other 2 weren't compared.", "In a random 44 steps with a whole barrier, a harder search from another seed moved that by a mean 0.04 eV (3%), and lowered no highest saddle by over 0.05 eV, but in two it found only a barrier 0.3 or 0.5 eV (5 or 48%) higher. Of eight with a partial or stray path, it lowered one by 1.05 eV (75% of those barriers' mean). Of 11 with no barrier, it gave a saddle in one. ", "Energies are electronic ones, extrapolated to no smearing, with no zero-point, thermal or entropy terms and no spin–orbit coupling. They hold for this slab and coverage, and the slab's size wasn't varied for this case."], "reacting_bonds": {"mechanism_searched": "The reacting Si atom gains Br, and the Si atom from which it parts gains H.", "where_the_product's_search_began": "directly", "bonds_to_form": ["Si46–Br100", "Si45–H101"], "bonds_to_break": ["Br100–H101", "Si46–Si45"]}, "outcome": "No path for this step was found, so the barrier is unknown. The search ended thus: “A fragment took another site first.” The product is the lowest that a separate search with the potential found, relaxed by DFT.", "values": [{"quantity": "barrier", "definition": "No path was found.", "eV": null}, {"quantity": "adsorption energy", "definition": "The energy of the adsorbed complex less that of the reactants apart. It's negative where the gas binds, before it reacts. Only places near the reacting sites were searched.", "eV": {"r²SCAN+rVV10": -0.15, "HSE06-D3(BJ)": -0.17, "rev-vdW-DF2": -0.14, "RPBE": 0.06}, "agreement": "The slab's 3 methods with dispersion agree on the sign, and span 0.03 eV, or 20% of r²SCAN+rVV10's value. RPBE, without dispersion, has the opposite sign to r²SCAN+rVV10.", "zero_point_term_to_add_eV": {"r²SCAN+rVV10": 0.02}}, {"quantity": "reaction energy", "definition": "The energy of the surface after the step less that of the reactants apart. It's negative where the step releases energy.", "eV": {"r²SCAN+rVV10": 1.1, "HSE06-D3(BJ)": 1.08, "rev-vdW-DF2": 1.11, "RPBE": 2.21}, "agreement": "The slab's 3 methods with dispersion agree on the sign, and span 0.03 eV, or 3% of r²SCAN+rVV10's value. RPBE, without dispersion, has the same sign as r²SCAN+rVV10.", "zero_point_term_to_add_eV": {"r²SCAN+rVV10": 0.11}}], "states": {"about": "All of these are r²SCAN+rVV10's, unless a key names another method. An atom's number is its place in the cell, and a bonded neighbour is any atom within about 1.3 times the sum of the covalent radii, which at a saddle can be a mere contact. Energies count from the surface before the step, with any arriving gas far away. Stiff vibrations are the harmonic ones above 1300 cm⁻¹, of the atoms around the reacting bonds alone. A slab's gap and edges are those of the whole thin slab at its k-points, surface states and underside included, so they aren't the material's own. Those points omit Γ, so they can overstate even the slab's gap, and serve only to compare states. Where a molecule has no bound empty level, its LUMO is a state of its box. The dipole is the whole cell's, and is positive where its positive end is on top. Bader's charges are left out where their basins were doubtful, and on a slab with covalent bonds between like atoms, where their signs can mislead. Hirshfeld's are on another scale, and are usually several times smaller. ", "in_order": [{"state": "the surface before the step", "is": "a minimum", "lengths_Å": {"Si46–Si45": 2.36}, "stiff_vibrations_per_cm": [1446, 1448, 3024, 3109, 3111], "bonded_neighbours_Å": {"Si45": "Si30 2.35, Si54 2.35, Si46 2.36, Si48 2.36", "Si46": "C64 1.91, Si37 2.36, Si45 2.36, Si43 2.36"}, "hirshfeld_charges_e": {"Si45": -0.01, "Si46": 0.1}, "gap_eV": {"r²SCAN+rVV10": 1.38, "HSE06-D3(BJ)": 1.81}, "band_edges_from_the_vacuum_eV": {"r²SCAN+rVV10": {"highest_filled": -4.1, "lowest_empty": -2.71}, "HSE06-D3(BJ)": {"highest_filled": -4.37, "lowest_empty": -2.56}}, "dipole_e_Å": 0.59}, {"state": "the arriving gas", "is": "a molecule of HBr", "lengths_Å": {"Br100–H101": 1.42}, "stiff_vibrations_per_cm": [2650], "bonded_neighbours_Å": {"Br100": "H101 1.42", "H101": "Br100 1.42"}, "hirshfeld_charges_e": {"Br100": -0.09, "H101": 0.09}, "homo_lumo_gap_eV": {"r²SCAN+rVV10": 6.77, "HSE06-D3(BJ)": 7.31}}, {"state": "the adsorbed complex", "is": "a minimum off the path, the lowest that was found with the gas whole, which may lie at another site", "energy_eV": -0.15, "lengths_Å": {"Br100–H101": 1.43, "H101–C64": 2.44, "H101–H67": 2.05}, "stiff_vibrations_per_cm": [1446, 1449, 2560, 3011, 3102, 3106], "bonded_neighbours_Å": {"C64": "H65 1.09, H66 1.09, H67 1.09, Si46 1.91", "H67": "C64 1.09", "Br100": "H101 1.43", "H101": "Br100 1.43"}, "hirshfeld_charges_e": {"C64": -0.2, "H67": 0.03, "Br100": -0.07, "H101": 0.07}, "gap_eV": {"r²SCAN+rVV10": 1.38, "HSE06-D3(BJ)": 1.81}, "dipole_e_Å": 0.41}, {"state": "the surface after the step", "is": "a minimum", "energy_eV": 1.1, "lengths_Å": {"Si46–Br100": 2.3, "Si45–H101": 1.49, "Br100–H101": 2.82, "Si46–Si45": 3.47}, "stiff_vibrations_per_cm": [1451, 1460, 2099, 3058, 3130, 3196], "bonded_neighbours_Å": {"Si45": "H101 1.49, Si30 2.33, Si48 2.34, Si54 2.34", "Si46": "C64 1.89, Br100 2.30, Si43 2.38, Si37 2.38", "Br100": "Si46 2.30", "H101": "Si45 1.49"}, "hirshfeld_charges_e": {"Si45": 0.04, "Si46": 0.18, "Br100": 0.01, "H101": -0.1}, "gap_eV": {"r²SCAN+rVV10": 1.45, "HSE06-D3(BJ)": 1.87}, "band_edges_from_the_vacuum_eV": {"r²SCAN+rVV10": {"highest_filled": -4.35, "lowest_empty": -2.91}, "HSE06-D3(BJ)": {"highest_filled": -4.64, "lowest_empty": -2.76}}, "dipole_e_Å": 0.44}]}, "structures": {"about": "Positions in Å of the reacting groups and the atoms that hold them, with the vacuum along +z. The minima and saddles are r²SCAN+rVV10's. The slab is periodic in its plane, so two bonded atoms may be printed a cell apart.", "the surface before the step": "Si30 3.84 2.22 11.41; Si37 5.76 5.55 13.76; Si43 1.92 5.55 13.76; Si45 3.84 2.22 13.76; Si46 3.84 4.44 14.55; Si48 5.76 1.11 14.55; Si54 1.92 1.11 14.55; C64 3.84 4.44 16.45", "the surface after the step": "Si30 3.84 2.14 11.34; Si37 5.78 5.65 13.89; Si43 1.91 5.66 13.89; Si45 3.84 2.12 13.67; Si46 3.84 5.24 15.20; Si48 5.79 1.16 14.52; Si54 1.88 1.15 14.52; C64 3.85 6.34 16.74; Br100 3.81 3.42 16.61; H101 3.83 3.61 13.80"}, "run_times": ["search for the step's paths with the learned potential PET-MAD and D3(BJ), 2 runs (101 atoms): 4,959 to 7,961 s each on 16 vCPUs (AMD EPYC).", "starts for a second search with the learned potential PET-MAD and D3(BJ), 2 runs (101 atoms): 283 to 359 s each on 8 vCPUs (AMD EPYC).", "searches for saddles and their ends with a learned potential, and not DFT, 2 runs (101 atoms): 27 to 46 s each on one shared H100.", "single points on a second search's paths with the learned potential PET-MAD and D3(BJ), 2 runs (101 atoms): 38 to 77 s each on 4 vCPUs (AMD EPYC).", "r²SCAN+rVV10 relaxation in VASP, with the learned potential PET-MAD choosing the steps, 6 runs (99 to 101 atoms): 279 to 730 s each on 32 vCPUs (AMD EPYC, Intel Xeon).", "r²SCAN+rVV10 single point in VASP, after a rough start in RPBE, 6 runs (99 to 101 atoms): 295 to 409 s each on 32 vCPUs (AMD EPYC, Intel Xeon).", "r²SCAN+rVV10 relaxation of a molecule in VASP, with the learned potential PET-MAD choosing the steps (2 atoms): 61 s on 8 vCPUs (AMD EPYC).", "r²SCAN+rVV10 single point of a molecule in VASP, after a rough start in RPBE (2 atoms): 95 s on 8 vCPUs (AMD EPYC).", "r²SCAN+rVV10 search for saddles and their ends in VASP, with the learned potential PET-MAD choosing the steps, 2 runs (101 atoms): 6,876 to 13,013 s each on 32 vCPUs (AMD EPYC).", "search for the lowest product with the learned potential PET-MAD and D3(BJ) (101 atoms): 203 s on 16 vCPUs (Intel Xeon).", "rev-vdW-DF2 single point of a molecule in VASP, after a rough start in RPBE (2 atoms): 32 s on 8 vCPUs (AMD EPYC).", "RPBE single point of a molecule in VASP, after a rough start in RPBE (2 atoms): 15 s on 8 vCPUs (AMD EPYC).", "HSE06-D3(BJ) single point of a molecule in VASP, after a rough start in RPBE (2 atoms): 23 s on 8 vCPUs (AMD EPYC).", "rev-vdW-DF2 single point in VASP, after a rough start in RPBE, 4 runs (99 to 101 atoms): 196 to 364 s each on 16 vCPUs (AMD EPYC, Intel Xeon).", "RPBE single point in VASP, after a rough start in RPBE, 4 runs (99 to 101 atoms): 179 to 243 s each on 16 vCPUs (AMD EPYC, Intel Xeon).", "HSE06-D3(BJ) single point in VASP, after a rough start in RPBE, 4 runs (99 to 101 atoms): 1,141 to 1,287 s each on 32 vCPUs (AMD EPYC, Intel Xeon).", "r²SCAN+rVV10 force constants by finite differences in VASP, 4 runs (99 to 101 atoms): 6,074 to 10,824 s each on 32 vCPUs (AMD EPYC, Intel Xeon).", "r²SCAN+rVV10 force constants by finite differences in VASP (2 atoms): 238 s on 8 vCPUs (AMD EPYC)."]}